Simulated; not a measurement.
{"formula": "CdInPS", "space_group": "R3m", "property": "core-level binding energy in X-ray photoemission", "of": {"line": "P 2p3/2"}, "method": {"name": "HSE06 without the valence electrons' spin–orbit coupling, with a core electron taken out of one atom in a supercell of 48 atoms, and the valence electrons relaxed (ΔSCF)", "program": "dft", "known_error": "In our tests without moments, this calculation in HSE06 missed 25 measured lines of B to Ti by 0.45 eV on average, mostly on the low side."}, "notes": ["The hole leaves the supercell charged. The DFT code adds 0.26 eV for its periodic images, with the electrons' permittivity of 7.1 to 7.5 that it gives in r²SCAN.", "Counted from the valence band's top, an energy tells as much of that top as of the atom's charge, and a spectrum that is counted from the Fermi level would lie higher.", "The energies are the calculation's own, with no measured line to set their scale. In the supercell, the DFT code's search for a lower state of the electrons was off. Satellites, vibrations and surfaces are left out.", "The remaining notes are on the crystal's structure and ground state.", "The gap in r²SCAN+rVV10 is typically 20 to 30% too narrow, by our tests."], "structure": {"cell": {"a": 4.148, "c": 20.371}, "sites": [["Cd", "3a", 0, 0, 0], ["In", "3a", 0, 0, 0.4966], ["P", "3a", 0, 0, 0.1242], ["S", "3a", 0, 0, 0.6208]], "relaxed_in": "r²SCAN+rVV10", "starting_structure": "a calculated one, made by putting other elements into a structure from the Materials Project or the Crystallography Open Database and relaxing it with the learned potential PET-OMat"}, "values": {"binding_energy_from_the_valence_band_top_eV": 127.5, "counted_from": "the valence band's top"}, "ground_state": {"method": "r²SCAN+rVV10", "program": "dft", "energy_above_hull_meV_per_atom": 12, "magnetic_order": "none"}, "notes_on_the_results": {"notes": ["The same calculation in plain r²SCAN gives 129.58 eV. Part of that difference is the core's own, and alike in all of the element's crystals."]}, "run_times": {"this_property": ["HSE06 single point (4 atoms, 96 k-points): 18 s on 16 vCPUs (AMD EPYC).", "r²SCAN DFPT permittivity and Born charges with their ground state (4 atoms, 392 k-points, 1,323-point k-mesh for the density and further k-points of its own for the field's response): 31 s on 16 vCPUs (AMD EPYC).", "pydefect, image-charge correction: 2 s on 4 vCPUs (AMD EPYC).", "HSE06 ΔSCF core-level binding energy from a ground state and a spin-polarised core-hole run (48 atoms, 8 k-points): 26 min on 32 vCPUs (Intel Xeon).", "r²SCAN+rVV10 single point (4 atoms, 96 k-points): 8 s on 4 vCPUs (AMD EPYC).", "r²SCAN single point (4 atoms, 96 k-points): 9 s on 4 vCPUs (AMD EPYC).", "r²SCAN ΔSCF core-level binding energy from a ground state and a spin-polarised core-hole run (48 atoms, 8 k-points): 1.8 min on 16 vCPUs (AMD EPYC).", "Together these used 15 vCPU-hours."]}}